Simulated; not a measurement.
{"material": "amorphous SiO₂/largely crystalline HfO₂ with an oxide layer of 50% Be and 50% V", "family": "dipole layers between amorphous silica and largely crystalline hafnia", "design": {"dopant": "V", "codopant": "Be", "share": 50}, "added_cations_1e14_per_cm2": {"Be": 3.63, "V": 3.63}, "method": "Learned potentials made this structure. NEP89 quenched the two films, and PET-MAD relaxed them, and then, with every mass set to 25 u, melted the middle of the stack at 5000 K, held it at 3200 K for 4.5 ps, cooled it to 1400 K in 9 ps and then to 100 K, and relaxed it. r²SCAN at 500 eV (PAW, Γ point, dipole correction) then relaxed it for up to 12 steps, towards 0.12 eV/Å. Atoms tagged 0 stayed where the potentials put them, and those tagged 2 moved as one body. The undoped stacks' and crystalline oxides' values were calculated beforehand in the DFT code, with the same PAW files. A threshold shift is the vacuum step of a blank, which is the same stack with a layer of HfO₂, less this stack's.", "check_against_measurements": "This method missed its check: for six elements, differences between mean shifts were 0.32 V off, where 0.25 was allowed and predicting no change gives 0.44. That supports a large change's direction, and not its size. The other quantities are unchecked. No measured shift was compared for Be. No measured shift was compared for V.", "limits": "There is no silicon channel, gate metal or fixed charge, and the layer was put at the interface by hand. The potentials have no explicit long-range electrostatics. PET-MAD's energies favour large dipoles more than r²SCAN's do, so it probably exaggerates differences between layers. The slab's free faces can set its gap. The melt's height is fixed by an assumed volume for each oxide, which the added thickness mostly repeats.", "note": "This is one small glass. Its step scatters from glass to glass by 0.6 to 1.2 V, depending on the layer, so only the mean of many is a prediction. A state's shares are as the DFT code divides it among the atoms, and another division would give other shares.", "zero_of_the_shifts": "The blank only adds HfO₂ to HfO₂, which should shift nothing, yet its vacuum step lies 0.26 ± 0.05 V from that of the stack with no layer, for an unknown cause. So the zero of these shifts is unsure by about that much, and those from the blank were mostly more negative than the measured ones.", "threshold_shift_of_all_cells_V": {"mean": 0.004, "standard_error": 0.084, "cells": 123, "mean_from_the_stack_with_no_layer": 0.261}, "r2SCAN": {"vacuum_step_hafnia_less_silica_eV": -1.705, "slab_gap_eV": 2.774, "highest_filled_state_shares": {"Si": 0.0, "O": 0.94, "Hf": 0.03, "V": 0.02, "Be": 0.01}, "lowest_empty_state_shares": {"Si": 0.0, "O": 0.26, "Hf": 0.03, "V": 0.7, "Be": 0.01}, "threshold_shift_V": 0.165, "largest_force_left_eV_per_angstrom": 0.079, "dopants": {"Be": {"effective_coordination_number": 3.55, "oxygen_bond_angstrom": 1.631, "share_of_its_oxygens_on_Si": 0.0, "share_of_its_oxygens_on_Hf": 0.46}, "V": {"effective_coordination_number": 3.65, "oxygen_bond_angstrom": 1.714, "share_of_its_oxygens_on_Si": 0.06, "share_of_its_oxygens_on_Hf": 0.44}}, "Si_O_Si_bridges": 47, "oxygens_on_one_Si": 2, "O_O_bonds": 0}, "structure_from_the_learned_potentials": {"cell_angstrom": [10.5, 10.5, 29.0], "elements": "Si O Si O O O O Si Si Si O Si Si O O O O O Si O O O Si Si O O Si O O Si Si O Si O O O O O Si O O Si O O O O O Si Si O O O O Si Si O O O O O O Si Si O O O O Si O Si O O O Hf Hf O Hf Hf O Hf Hf O O O O O O O O O Hf Hf Hf O O O O O O O Hf Hf Hf Hf O O O O Hf O O O Hf O O Hf O O O O O Hf O O O O O Hf O O O O Hf O Hf Hf Hf Hf O O O O O Hf O O V O O O V O O V O Be Be O Be O O O O Be V O", "tags": "1111100100001101100111010101011000010011100001010010110000011100101110112221112112112111112221111212111212121111121222121121221211121111121112211111111111111111111111", "positions_angstrom": [[6.332, 6.848, 9.619], [10.197, 9.622, 12.568], [1.793, 4.415, 10.542], [3.599, 1.653, 12.07], [7.165, 0.421, 9.702], [4.228, 0.771, 6.004], [3.615, 0.023, 8.359], [10.227, 6.348, 10.131], [8.544, 1.323, 6.12], [1.654, 8.799, 6.625], [7.317, 7.693, 6.102], [6.32, 3.353, 6.157], [7.778, 4.63, 10.979], [7.393, 3.452, 9.926], [10.498, 6.438, 8.546], [6.748, 5.911, 10.897], [9.171, 5.191, 10.452], [3.289, 8.769, 6.456], [4.272, 9.977, 6.974], [6.548, 8.408, 9.849], [1.154, 1.113, 12.754], [7.072, 5.647, 16.526], [1.027, 1.058, 5.836], [6.008, 3.111, 9.173], [3.034, 5.487, 8.021], [5.154, 2.159, 10.14], [7.544, 6.204, 6.744], [9.752, 7.759, 10.731], [8.376, 9.32, 7.985], [5.123, 1.442, 11.598], [7.76, 2.509, 13.156], [3.107, 3.1, 7.131], [0.102, 6.146, 6.966], [7.594, 2.522, 5.572], [7.888, 10.376, 5.705], [8.974, 1.542, 12.607], [9.104, 5.886, 6.437], [1.35, 9.315, 8.166], [2.061, 1.649, 11.544], [9.65, 10.312, 10.019], [1.051, 5.809, 10.877], [2.081, 4.222, 7.666], [1.308, 1.248, 7.441], [0.946, 4.78, 6.658], [2.177, 1.953, 5.058], [1.54, 3.186, 11.515], [8.712, 1.345, 7.765], [6.655, 9.74, 10.716], [7.343, 9.203, 6.705], [6.665, 4.953, 6.164], [6.287, 1.964, 12.622], [1.139, 9.95, 5.578], [5.348, 10.33, 11.426], [4.04, 5.454, 9.27], [8.544, 0.18, 8.889], [5.803, 9.532, 7.096], [6.145, 2.661, 7.635], [0.892, 7.412, 6.316], [7.179, 6.339, 8.323], [7.888, 3.983, 12.456], [1.392, 3.815, 9.071], [10.193, 0.625, 13.191], [2.012, 0.276, 8.553], [4.918, 3.121, 5.32], [3.351, 4.836, 10.584], [10.025, 1.533, 5.476], [1.879, 0.87, 10.087], [9.386, 9.231, 11.249], [5.269, 4.505, 8.94], [3.613, 2.255, 5.83], [4.716, 6.887, 9.45], [7.844, 9.381, 11.746], [2.014, 9.608, 22.094], [9.02, 7.936, 23.224], [0.28, 5.5, 21.615], [0.311, 6.274, 19.626], [9.047, 2.564, 20.967], [1.911, 2.664, 16.68], [9.029, 4.51, 22.121], [3.701, 5.572, 17.854], [5.592, 8.014, 19.587], [7.27, 6.691, 23.352], [7.142, 2.8, 17.326], [7.306, 1.113, 20.838], [5.518, 1.544, 22.798], [3.797, 8.943, 19.896], [7.457, 8.996, 19.6], [7.153, 6.55, 14.091], [2.058, 1.724, 18.977], [5.583, 1.515, 19.038], [3.761, 0.208, 22.631], [7.262, 0.208, 22.642], [5.517, 7.944, 23.217], [5.464, 9.696, 18.1], [3.546, 6.257, 19.753], [0.987, 8.879, 15.855], [3.772, 3.568, 20.604], [3.772, 9.13, 23.934], [9.158, 6.917, 17.728], [9.02, 1.54, 22.814], [0.409, 0.358, 18.863], [5.74, 1.676, 16.286], [3.787, 0.352, 18.804], [3.78, 5.503, 21.614], [2.072, 7.126, 17.606], [2.019, 1.544, 22.796], [7.242, 6.256, 19.667], [2.009, 7.037, 21.417], [7.089, 4.668, 18.253], [3.786, 1.053, 20.789], [9.053, 1.485, 18.985], [2.724, 3.368, 14.929], [2.02, 2.617, 20.996], [5.53, 4.517, 22.111], [9.139, 4.156, 17.918], [0.259, 0.206, 22.641], [5.51, 7.036, 21.411], [3.77, 6.689, 23.354], [8.753, 8.823, 15.32], [0.266, 9.126, 23.942], [6.64, 8.26, 16.176], [7.28, 0.381, 18.802], [7.259, 9.129, 23.942], [5.147, 4.332, 18.324], [2.029, 4.514, 22.112], [0.27, 6.685, 23.361], [7.291, 3.637, 20.345], [7.285, 5.5, 21.614], [0.269, 3.579, 20.566], [7.564, 0.461, 16.742], [2.126, 9.68, 18.141], [5.519, 9.609, 22.082], [9.052, 2.459, 16.532], [0.298, 8.959, 19.863], [10.491, 5.452, 17.225], [9.183, 7.76, 19.447], [5.505, 2.578, 20.95], [2.016, 7.94, 23.222], [7.959, 2.539, 14.776], [1.98, 4.392, 17.669], [0.284, 1.08, 20.823], [9.023, 7.033, 21.416], [9.014, 9.604, 22.096], [2.027, 7.87, 19.513], [10.014, 0.593, 14.811], [9.629, 9.616, 17.731], [7.887, 6.814, 15.576], [5.379, 3.237, 15.167], [3.804, 1.482, 16.946], [3.292, 10.028, 13.901], [10.046, 9.678, 16.0], [4.978, 7.944, 13.62], [9.491, 6.101, 15.49], [4.162, 4.351, 14.702], [0.348, 1.306, 17.014], [7.179, 9.66, 15.776], [5.274, 8.384, 16.964], [3.84, 8.69, 16.176], [5.631, 6.551, 13.603], [4.011, 5.573, 15.848], [0.151, 3.634, 16.026], [5.835, 10.48, 15.066], [4.762, 5.228, 13.374], [2.311, 8.577, 16.808], [4.488, 9.268, 14.587], [5.105, 7.136, 17.919]]}, "structure_after_r2SCAN": {"cell_angstrom": [10.5, 10.5, 29.0], "elements": "Si O Si O O O O Si Si Si O Si Si O O O O O Si O O O Si Si O O Si O O Si Si O Si O O O O O Si O O Si O O O O O Si Si O O O O Si Si O O O O O O Si Si O O O O Si O Si O O O Hf Hf O Hf Hf O Hf Hf O O O O O O O O O Hf Hf Hf O O O O O O O Hf Hf Hf Hf O O O O Hf O O O Hf O O Hf O O O O O Hf O O O O O Hf O O O O Hf O Hf Hf Hf Hf O O O O O Hf O O V O O O V O O V O Be Be O Be O O O O Be V O", "tags": "1111100100001101100111010101011000010011100001010010110000011100101110112221112112112111112221111212111212121111121222121121221211121111121112211111111111111111111111", "positions_angstrom": [[6.326, 6.838, 9.611], [10.201, 9.57, 12.493], [1.771, 4.404, 10.538], [3.569, 1.627, 12.066], [7.161, 0.42, 9.695], [4.228, 0.771, 6.004], [3.615, 0.023, 8.359], [10.195, 6.307, 10.116], [8.544, 1.323, 6.12], [1.654, 8.799, 6.625], [7.317, 7.693, 6.102], [6.32, 3.353, 6.157], [7.758, 4.602, 10.948], [7.336, 3.406, 9.937], [10.498, 6.438, 8.546], [6.739, 5.892, 10.888], [9.15, 5.129, 10.384], [3.289, 8.769, 6.456], [4.272, 9.977, 6.974], [6.562, 8.395, 9.823], [1.104, 1.102, 12.749], [6.853, 5.391, 16.269], [1.027, 1.058, 5.836], [5.96, 3.1, 9.162], [3.034, 5.487, 8.021], [5.055, 2.129, 10.06], [7.544, 6.204, 6.744], [9.666, 7.7, 10.707], [8.376, 9.32, 7.985], [5.06, 1.394, 11.504], [7.715, 2.444, 13.012], [3.107, 3.1, 7.131], [0.102, 6.146, 6.966], [7.594, 2.522, 5.572], [7.888, 10.376, 5.705], [8.954, 1.526, 12.438], [9.104, 5.886, 6.437], [1.35, 9.315, 8.166], [2.028, 1.634, 11.541], [9.646, 10.286, 10.007], [1.007, 5.782, 10.892], [2.081, 4.222, 7.666], [1.308, 1.248, 7.441], [0.946, 4.78, 6.658], [2.177, 1.953, 5.058], [1.53, 3.177, 11.516], [8.712, 1.345, 7.765], [6.635, 9.728, 10.684], [7.343, 9.203, 6.705], [6.665, 4.953, 6.164], [6.264, 1.906, 12.468], [1.139, 9.95, 5.578], [5.285, 10.283, 11.343], [4.03, 5.459, 9.272], [8.544, 0.18, 8.889], [5.803, 9.532, 7.096], [6.145, 2.661, 7.635], [0.892, 7.412, 6.316], [7.179, 6.339, 8.323], [7.873, 3.953, 12.422], [1.384, 3.811, 9.065], [10.124, 0.585, 13.068], [2.012, 0.276, 8.553], [4.918, 3.121, 5.32], [3.322, 4.838, 10.566], [10.025, 1.533, 5.476], [1.856, 0.866, 10.085], [9.347, 9.184, 11.203], [5.259, 4.514, 8.941], [3.613, 2.255, 5.83], [4.71, 6.888, 9.463], [7.816, 9.377, 11.731], [1.803, 9.324, 21.805], [8.809, 7.653, 22.935], [0.07, 5.216, 21.327], [0.102, 5.998, 19.334], [8.84, 2.287, 20.681], [1.744, 2.441, 16.445], [8.819, 4.227, 21.832], [3.507, 5.339, 17.556], [5.403, 7.751, 19.31], [7.06, 6.408, 23.063], [6.928, 2.505, 17.104], [7.12, 0.829, 20.557], [5.307, 1.261, 22.509], [3.602, 8.678, 19.623], [7.269, 8.74, 19.319], [6.95, 6.32, 13.849], [1.875, 1.482, 18.712], [5.37, 1.253, 18.808], [3.55, -0.075, 22.342], [7.051, -0.075, 22.354], [5.307, 7.661, 22.929], [5.274, 9.449, 17.83], [3.34, 5.988, 19.468], [0.807, 8.671, 15.573], [3.566, 3.289, 20.342], [3.562, 8.847, 23.645], [8.957, 6.683, 17.447], [8.81, 1.257, 22.525], [0.229, 0.1, 18.586], [5.566, 1.437, 15.974], [3.598, 0.104, 18.522], [3.57, 5.22, 21.325], [1.893, 6.908, 17.322], [1.809, 1.261, 22.507], [7.024, 5.979, 19.384], [1.798, 6.754, 21.128], [6.862, 4.382, 17.976], [3.558, 0.772, 20.515], [8.857, 1.232, 18.682], [2.546, 3.178, 14.708], [1.815, 2.34, 20.723], [5.32, 4.233, 21.822], [8.919, 3.916, 17.668], [0.049, -0.077, 22.352], [5.3, 6.753, 21.123], [3.559, 6.406, 23.066], [8.57, 8.601, 15.02], [0.055, 8.843, 23.654], [6.444, 8.021, 15.898], [7.056, 0.126, 18.518], [7.049, 8.846, 23.654], [4.915, 4.074, 18.05], [1.819, 4.231, 21.824], [0.06, 6.402, 23.072], [7.079, 3.361, 20.067], [7.075, 5.217, 21.325], [0.059, 3.303, 20.287], [7.368, 0.189, 16.466], [1.937, 9.44, 17.863], [5.309, 9.326, 21.793], [8.896, 2.188, 16.35], [0.1, 8.691, 19.581], [10.278, 5.202, 16.965], [8.984, 7.498, 19.173], [5.295, 2.302, 20.68], [1.806, 7.656, 22.934], [7.812, 2.381, 14.626], [1.796, 4.173, 17.42], [0.075, 0.807, 20.539], [8.812, 6.75, 21.127], [8.803, 9.32, 21.808], [1.84, 7.614, 19.236], [9.784, 0.462, 14.659], [9.45, 9.37, 17.439], [7.682, 6.557, 15.332], [5.203, 3.021, 14.901], [3.642, 1.237, 16.672], [3.132, 9.779, 13.577], [9.851, 9.448, 15.725], [4.797, 7.7, 13.315], [9.287, 5.851, 15.228], [3.988, 4.135, 14.432], [0.215, 1.064, 16.783], [6.987, 9.417, 15.482], [5.081, 8.148, 16.684], [3.655, 8.478, 15.89], [5.446, 6.309, 13.315], [3.894, 5.37, 15.564], [-0.026, 3.378, 15.815], [5.658, 10.234, 14.757], [4.588, 4.983, 13.085], [2.126, 8.353, 16.535], [4.31, 9.016, 14.29], [4.897, 6.909, 17.64]]}, "run_times": ["melt and quench of 2 cells with the learned potential PET-MAD, 64 runs (166 atoms): 1,975 to 5,824 s each on 4 vCPUs (AMD EPYC, Intel Xeon).", "r²SCAN relaxation, 127 runs (166 atoms): 112 to 1,187 s each on 16 vCPUs (AMD EPYC, Intel Xeon).", "HSE06 single point, 4 runs (166 atoms): 580 to 856 s each on 16 vCPUs (AMD EPYC, Intel Xeon)."]}